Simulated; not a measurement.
{"formula": "Er11In6Si4", "space_group": "I4/mmm", "property": "Bader charges", "method": {"name": "r²SCAN, with Bader's analysis of the density", "program": "our DFT code", "known_error": "In our tests on ten compounds of lanthanides with 4f in the core, our DFT code's charge on the lanthanide was 0.03 to 0.08 e higher than VASP's, and no other element's differed by more."}, "notes": ["Sites are numbered by element in the order of the structure's list, and are given only where an element's atoms differ by 0.05 e or more.", "A Bader charge is not an oxidation state: in a salt it's usually smaller, and in an alloy it also counts how the atoms share the space.", "Our own script averages the atoms' charges, and gives any maximum of the density on a bond between two like atoms of a non-metal or metalloid to those atoms.", "Electrons between the atoms, as in an electride, count as an atom's unless the density has a maximum there.", "The remaining notes are on the crystal's structure and ground state.", "Er is calculated as trivalent, with its 4f electrons held in the core, so their moment and levels are left out. Its PAW file is pslibrary's, regenerated with an added f projector that was set by agreement with VASP."], "values": {"mean_charges_e": {"Er": 1.44, "In": -1.25, "Si": -2.1}, "charges_of_unlike_sites_e": {"Er1": 1.45, "Er2": 1.49, "Er3": 1.47, "Er4": 1.4, "In1": -0.83, "In2": -1.46, "Si1": -2.12, "Si2": -2.16, "Si3": -2.05}, "mean_basin_volumes_Å3": {"Er": 18.0, "In": 31.4, "Si": 31.7}}, "structure": {"cell": {"a": 11.325, "c": 16.016}, "sites": [["Er", "4e", 0, 0, 0.3302], ["Er", "8h", 0.1671, 0.1671, 0], ["Er", "16n", 0, 0.2505, 0.1863], ["Er", "16n", 0, 0.3472, 0.399], ["In", "8h", 0.3713, 0.3713, 0], ["In", "16m", 0.2062, 0.2062, 0.3296], ["Si", "4d", 0, 0.5, 0.25], ["Si", "4e", 0, 0, 0.1217], ["Si", "8i", 0.3468, 0, 0]], "relaxed_in": "r²SCAN", "starting_structure": "a calculated one from the Materials Project"}, "ground_state": {"method": "r²SCAN", "program": "our DFT code", "energy_above_hull_meV_per_atom": 0, "magnetic_order_without_4f_moments": "none"}, "run_times": {"this_property": ["Our DFT code, r²SCAN single point with Bader charges (42 atoms, 5×5×5 k-mesh): 84 s on 16 vCPUs (Intel Xeon)."]}}